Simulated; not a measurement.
{"formula": "Ti12CuIn3", "space_group": "P4/mmm", "property": "magnetic ground state among collinear orders", "method": {"name": "r²SCAN", "program": "dft", "known_error": "On metals with no moment on V to Ni or in an f shell in our tests, it told rightly whether a magnet has a net moment or is an antiferromagnet in 4 of 7, gave moments to 7 of 18 that have no magnetic order, and made weak magnets' moments several times too large. Its competing phases and elements may have used any of our builds. Put on one zero, their energies agreed within 0.13 meV per atom in nine of ten, but about one magnetic run in fifty ended in another state."}, "notes": ["The moments are spins alone, and a site's is that within a sphere whose radius is about 0.4 of its atom's shortest bond.", "A label such as Ti1 counts that element's sites, in the structure's order.", "r²SCAN can give a metal moments that are too large, or that the real one lacks, and can choose the wrong order."], "caution": "Some of these results are doubtful; see the notes after them.", "values": {"magnetic_order": "ferrimagnetic", "kind_of_order_is_decided_in_this_method": false, "net_moment_μB_per_formula_unit": 2.62, "magnetisation_T": 0.11, "site_moments_μB": {"Ti1": -1.14, "Ti2": 1.14, "Ti3": 0.48, "Ti4": -0.8, "Ti5": 1.13, "Cu": -0.1, "In1": -0.06}, "spin_polarisation_at_fermi_level_percent": -7, "list_of_orders": [{"order": "parallel spins (0.9 to 1.2 μB on Ti)", "energy_meV_per_magnetic_atom": -27}, {"order": "the ground state's order (spins opposed in none of the Ti1–Ti4 pairs at 2.77 Å, all of the Ti3–Ti4 pairs at 2.92 Å and none of the Ti2–Ti5 pairs at 2.95 Å)", "energy_meV_per_magnetic_atom": -17.9}, {"order": "spins opposed in none of the Ti1–Ti4 pairs at 2.77 Å, half of the Ti3–Ti4 pairs at 2.92 Å and half of the Ti2–Ti5 pairs at 2.95 Å", "energy_meV_per_magnetic_atom": -12.8}, {"order": "spins opposed in none of the Ti1–Ti4 pairs at 2.77 Å, all of the Ti3–Ti4 pairs at 2.92 Å and all of the Ti2–Ti5 pairs at 2.95 Å (0.4 to 1.1 μB on Ti)", "energy_meV_per_magnetic_atom": 0}]}, "structure": {"cell": {"a": 4.168, "c": 16.377}, "sites": [["Ti", "1a", 0, 0, 0], ["Ti", "1b", 0, 0, 0.5], ["Ti", "2g", 0, 0, 0.2375], ["Ti", "4i", 0, 0.5, 0.1115], ["Ti", "4i", 0, 0.5, 0.3688], ["Cu", "1c", 0.5, 0.5, 0], ["In", "1d", 0.5, 0.5, 0.5], ["In", "2h", 0.5, 0.5, 0.2401]], "relaxed_in": "r²SCAN", "starting_structure": "a calculated one from the Alexandria database"}, "ground_state": {"method": "r²SCAN", "program": "dft", "energy_above_hull_meV_per_atom": 41}, "notes_on_the_results": {"notes": ["By their coarse meshes of k-points, the list's energies can be several meV off.", "The polarisation is averaged over about 0.1 eV, and is negative since it favours the minority spin.", "The magnetic order is undecided, since the runs disagree on how the lowest states rank. One of them has a net moment of 16.9 μB per formula unit, and the values are for another. Spins are parallel out to 4.17 Å, and opposed in all of the Ti4–Ti5 pairs at 4.21 Å and in none of the Ti5–Ti5 pairs at 4.30 Å. That leaves out the Ti atoms with smaller moments.", "This is the lowest state found from 70 collinear starts. The list's distances and energies, per magnetic atom, are from rougher runs with fewer k-points, on the structure relaxed from parallel spins. With the two compared states relaxed and with the full k-points, this state lies 20 meV per magnetic atom below the state that parallel spins led to. Some spins of a parallel start turned over by themselves, so there is no relaxed parallel state to compare with. The list leaves out further states, from −12.6 up. The atoms that count as magnetic here are 5/6 of the Ti."]}}